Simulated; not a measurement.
{"film": "amorphous InGaZnO₄", "defect": "one added H", "method": "Plane-wave PAW DFT in VASP 6.6.1, with the potentials In_d, Ga_d_GW, Zn, O and H, at 450 eV, in a periodic amorphous cell of about 72 metal atoms, made self-consistent at the one k-point (¼, ¼, ¼). Each run begins with a rough one in PBEsol, which in a charged cell gives a BRMIX warning, as it starts from neutral atoms. Every run is a single point at a structure that r²SCAN relaxed in our DFT code, in a cell that a learned potential had quenched. A defect's structure is a minimum from a search about one site. It needn't be the lowest there, nor its charge the stable one. The cell has one defect for about 100 O, and a uniform background cancels any charge. Its O are matched to the perfect film's by the least movement, which also names any vacant site, and a distance from the defect is from the nearest of that site and its H. r²SCAN and LAK are meta-GGAs, and HSE06 is a screened hybrid. A shift is a core electron's binding energy, as XPS sees it, less its element's mean in the perfect cell. An initial-state shift has no hole, and is that of the depth of r²SCAN's 1s level, for the metals too. A shift with the hole comes from the cost in total energy of taking an electron from one atom's O 1s, In 3d, Ga 2p or Zn 2p shell and out of the cell, while the valence electrons relax, without spin, and the atoms and the other core electrons are held. That cost less the 1s level's depth is set against its mean over eight O, or two atoms of that metal, drawn at random from the perfect cell, and the difference is added to the initial-state shift. A defect's cell is aligned with the perfect one on the levels of the half of the atoms that lie furthest from the defect. The atoms described are any hydroxyl's O, the nearest metal to any H on metal and, where electrons are trapped, the nearby metal or pair of metals whose spheres gain most s electrons in r²SCAN. Beside an H, those must also match the metals that hold the electrons in our DFT code. If that leaves no O or no metal, the most changed one is added, which is that within 4 Å whose 1s level the defect moves most, up or down. In, Ga and Zn count as bonded to O within 2.65, 2.35 and 2.5 Å, and to H within 2.45, 2.2 and 2.25, and H to O within 1.3.", "film's_making": "The film is modelled by 8 cubic, periodic and stoichiometric cells of 168 atoms, with no surface and no hydrogen of their own. A learned potential cooled each from a melt, at 10 K/ps from 1,900 to 700 K, at no pressure. r²SCAN relaxed the cells to zero pressure, though a cube keeps a shear stress of about 1 GPa, and aged them: it put a vacancy (neutral, and +2) or a proton at each O, or a hydride beside each metal atom, relaxed, undid that and relaxed again, and kept any form that was over 0.04 eV lower with no O–O or metal–metal bond. A wider search can still find lower ones. A sputtered or ALD film isn't made so, and its structure may differ.", "known_errors": "An initial-state shift can have the wrong sign beside a defect: in our first 450 or so defects, r²SCAN's hole added 0.4 to 1.0 eV at a hydroxyl, and took 0.3 to 1.0 eV from a metal with trapped electrons, 0.2 ± 0.1 from a hydride's metal and 0.1 ± 0.2 from an O beside a vacancy. Beside a charged defect that was alone, with no free carriers, the shifts would be roughly 0.2 eV higher for each positive charge and lower for each negative one, which can be 100% of them, and that isn't added. The few drawn atoms leave the zero of the shifts with a hole unsure by about 0.04 eV, or 8% of a shift of 0.5 eV. In five defects' cells, a cutoff of 600 eV or four k-points moved r²SCAN's shifts by at most 0.01 eV, or 2% of their mean size. Between gases, such shifts were within about 5% of those of PySCF with all electrons, though each metal had only two or three gases. No larger cell was tried, and no second code has repeated a film.", "lab_check": "Against hydroxyls' measured O 1s shifts in eight crystalline hydroxides and oxyhydroxides, r²SCAN's were 14% (0.16 eV) off on average, mostly too small, which passes our bar of 25%. LAK's and HSE06's were 12% off. In amorphous InGaZnO₄, ZnGa₂O₄ and ZnAl₂O₄, seven separations of O 1s from a metal's line, less the same in that metal's own oxide, were 92% (0.23 eV) off in r²SCAN, which misses that bar, though the sources themselves scatter by 0.1 to 0.3 eV. The shifts of metal–metal bonds in GaSe and InSe had the right sign and were 33% too small, but are too few for a test. No shift at a vacancy or a hydride was checked.", "series": "XPS shifts: added H atoms in amorphous InGaZnO₄", "cell": {"name": "cell 2, site 136", "atoms_with_no_defect": "In24 Ga24 Zn24 O96", "side_Å": 12.93, "film's_density_g/cm³": 5.84}, "charge": "+1", "hydrogen_is": "a hydroxyl", "atoms_within_4_Å_of_the_defect_or_described_below,_by_their_numbers_in_this_cell,_xyz_in_Å": "H 168: 0.00 0.00 0.00; O 123: 0.33 0.80 0.51; O 136: -0.47 -1.46 -0.72; Ga 35: 2.05 0.52 1.22; Zn 51: -2.35 -1.11 -0.05; Ga 40: -0.18 2.60 0.19; O 95: 2.37 -1.24 1.42; Ga 32: 0.06 -1.81 -2.46; Zn 71: 0.21 -3.07 0.27; O 114: -2.47 -0.77 1.81; O 84: 3.15 1.12 -0.22; Zn 65: -1.23 -0.25 3.15; Zn 52: 2.84 0.17 -1.93; O 156: 0.66 -0.13 3.42; O 103: -1.98 2.87 0.32; O 86: -0.10 3.26 -1.55; O 121: 1.66 -0.98 -3.07; O 133: -3.47 0.19 -1.04; O 92: 0.02 -3.04 2.17; O 89: 1.32 3.41 0.84; Zn 59: 1.40 -1.92 3.02", "atoms": [{"line": "O 1s of atom 123", "is": "a hydroxyl's O", "neighbours_(and_how_many_O_each_metal_has)": "Ga at 1.89 Å (4 O), Ga at 1.89 Å (4 O); H at 1.005 Å", "from_the_defect_Å": 1.0, "in_the_perfect_film": "Ga at 1.82 Å (4 O), Ga at 1.84 Å (5 O), Zn at 2.10 Å (4 O)", "moved_from_there_Å": 0.67, "initial-state_shift_in_r²SCAN_eV": 1.42, "of_which_the_change_from_the_perfect_film_eV": 1.33, "shift_with_the_hole_eV": {"r²SCAN": 2.35, "LAK": 2.47, "HSE06": 2.41}}, {"line": "Ga 2p of atom 40", "is": "the most changed metal within 4 Å", "neighbours": "O at 1.82, 1.82, 1.87 and 1.89 Å; nearest metal Ga at 2.93 Å", "from_the_defect_Å": 2.61, "in_the_perfect_film": "O at 1.82, 1.84, 1.84 and 1.87 Å; nearest metal Ga at 3.08 Å", "moved_from_there_Å": 0.14, "initial-state_shift_in_r²SCAN_eV": 0.42, "of_which_the_change_from_the_perfect_film_eV": 0.49, "shift_with_the_hole_eV": {"r²SCAN": 0.48, "LAK": 0.48, "HSE06": 0.51}}], "other_atoms_within_4_Å": {"columns": "the atom (and its neighbours), its distance from the defect in Å, its initial-state shift in r²SCAN, and the change in that from the perfect film, in eV", "rows": ["O 136 (GaZn2) 1.70 0.50 0.55", "Ga 35 (4 O, was 5 O) 2.45 0.37 0.25", "Zn 51 (4 O) 2.60 0.07 0.17", "O 95 (Ga2Zn) 3.02 0.20 0.16", "Ga 32 (4 O) 3.06 0.19 0.34", "Zn 71 (4 O) 3.09 0.20 0.10", "O 114 (GaZn2) 3.16 -0.32 0.06", "O 84 (InGaZn2) 3.35 0.41 0.18", "Zn 65 (4 O) 3.39 0.17 -0.02", "Zn 52 (5 O, was 4 O) 3.44 0.25 -0.19", "O 156 (InZn2, was InGaZn2) 3.49 -0.24 -0.15", "O 103 (InGa2) 3.50 0.32 0.26", "O 86 (InGa2) 3.62 0.24 0.14", "O 121 (InGaZn2, was InGaZn) 3.62 0.61 0.34", "O 133 (InGaZn) 3.63 0.10 0.07", "O 92 (GaZn2) 3.73 -0.22 -0.04", "O 89 (Ga2Zn) 3.75 -0.08 0.14", "Zn 59 (4 O) 3.84 -0.59 -0.07"]}, "initial-state_shifts_in_r²SCAN_of_the_cell's_95_O_other_than_a_hydroxyl's": {"mean_change_from_the_perfect_film_of_the_11_within_4_Å_eV": 0.16, "greatest_eV": {"here": 0.83, "at_the_same_sites_in_the_perfect_film": 0.64}, "number_over_+0.8_eV": {"here": 2, "at_the_same_sites_in_the_perfect_film": 0}}, "rough_addition_to_the_shifts_beside_the_defect_if_it_were_alone,_with_no_background_or_free_carriers,_as_a_point_charge_in_the_film's_calculated_static_permittivity_eV": 0.2, "mean_seconds_for_one_hole_on_16_vCPUs,_with_the_last_two_starting_from_r²SCAN's_orbitals": {"the start in PBEsol": 288, "r²SCAN": 370, "LAK": 473, "HSE06": 2260}, "run_times": ["r²SCAN ground state, with core levels and field gradients, in VASP, 2 runs (168 to 169 atoms): 804 to 1,333 s each on 16 vCPUs (AMD EPYC).", "single points with a core hole in r²SCAN, then LAK, then HSE06, in VASP, 2 runs (169 atoms): 3,294 to 3,491 s each on 16 vCPUs (AMD EPYC, Intel Xeon).", "LAK ground state, with core levels and field gradients, in VASP (169 atoms): 1,133 s on 16 vCPUs (AMD EPYC).", "HSE06 ground state, with core levels and field gradients, in VASP (169 atoms): 3,957 s on 16 vCPUs (Intel Xeon)."]}